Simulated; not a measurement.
{"formula": "Sc4GaGeC2", "space_group": "P-6m2", "property": "orbital make-up of the electronic states", "method": {"name": "r²SCAN, with Löwdin's projections of the states", "program": "our DFT code", "known_error": "In our tests on 61 crystals, our DFT code and VASP agreed within 0.05 eV on a centre and 1 point on a share nine times in ten, but another choice of orbitals often changes a share by 10 to 60% of itself, and typically moves a centre by 0.1 eV, or by 0.3 for an early metal's d and 0.7 for a metal's p."}, "notes": ["Our DFT code projects the states on free atoms' orbitals, made orthogonal by Löwdin's method, and our own script averages over energy, so counts and shares are approximate.", "A shell's centre is the mean energy of the middle 80% of its filled states, over all its element's atoms, and its marks are the means around their 10% and 90% points. Its count includes its share of the bonds, so a formally empty shell has one too.", "Energies are from the Fermi level, and states are counted down to −17 eV. A shell may have gaps between its marks, so its centre is a mean and needn't be a level. Weight in a distant band can pull a mark far out, and the centre too.", "Densities of states are of both spins, and are converged to about 5%, except beside narrow peaks and in dips. Those at the Fermi level are averaged over about 0.1 eV, so beside a steep edge they take in its tail.", "The rest of the states lies in shells that aren't named, such as most elements' outer s, or in no orbital, as between the atoms. Most metals' empty p shells aren't projected on, so their neighbours' counts and shares take in part of that weight.", "The d shell of Sc is wide enough to take in part of the neighbours' states, so its weight in the filled states and at the Fermi level can be too high."], "structure": {"cell": {"a": 3.307, "c": 14.321}, "sites": [["Sc", "2g", 0, 0, 0.3405], ["Sc", "2h", "1/3", "2/3", 0.168], ["Ga", "1a", 0, 0, 0], ["Ge", "1d", "1/3", "2/3", 0.5], ["C", "2i", "2/3", "1/3", 0.255]], "relaxed_in": "r²SCAN", "starting_structure": "a calculated one from the Open Quantum Materials Database"}, "values": {"filled_shells": {"Sc 3d": {"electrons_per_atom": 1.7, "centre_eV": null, "lower_mark_eV": null, "upper_mark_eV": -0.5}, "Ga 4s": {"electrons_per_atom": 1.4, "centre_eV": -5.33, "lower_mark_eV": -7.4, "upper_mark_eV": -2.5}, "Ga 4p": {"electrons_per_atom": 2.3, "centre_eV": -1.47, "lower_mark_eV": null, "upper_mark_eV": -0.2}, "Ge 4s": {"electrons_per_atom": 1.6, "centre_eV": -7.86, "lower_mark_eV": -9.5, "upper_mark_eV": -4.7}, "Ge 4p": {"electrons_per_atom": 2.9, "centre_eV": -1.93, "lower_mark_eV": null, "upper_mark_eV": -0.7}, "C 2p": {"electrons_per_atom": 3.5, "centre_eV": -1.77, "lower_mark_eV": -3.0, "upper_mark_eV": -0.9}}, "states_at_the_fermi_level_per_eV_per_atom": 0.23, "mean_states_per_eV_per_atom_in_ranges_from_the_fermi_level": {"−1.5 to 0 eV": 0.79, "−0.3 to 0 eV": 0.53, "0 to 0.3 eV": 0.18, "0 to 1.5 eV": 0.33}, "shares_at_the_fermi_level_percent": {"Sc 3d": 41, "Ga 4p": 31, "Ge 4p": 17, "Ga 4s": 3, "C 2p": 3, "Ge 4s": 1, "the rest": 4}, "states_at_the_fermi_level_per_eV_per_atom_of_its_element": {"Sc 3d": 0.19, "Ga 4s": 0.051, "Ga 4p": 0.57, "Ge 4s": 0.025, "Ge 4p": 0.32, "C 2p": 0.023}}, "ground_state": {"method": "r²SCAN", "program": "our DFT code", "energy_above_hull_meV_per_atom": 53, "magnetic_order": "none"}, "notes_on_the_results": {"notes": ["Part of Sc 3d lies far down, among the s bands, which pull its lower mark down to −7.2 eV, and can pull its centre too, which comes out at −1.96 eV, so neither is given as a value.", "Part of Ga 4p lies far down, among the s bands, which pull its lower mark down to −5.7 eV, so that isn't given as a value.", "Part of Ge 4p lies far down, among the s bands, which pull its lower mark down to −5.0 eV, so that isn't given as a value.", "Within 1.5 eV of the Fermi level the density of states, per eV and atom and averaged over about 0.1 eV, is highest (1.76) at −1.00 eV. It stays above half of that from −1.28 to −0.88 eV. Within 1.5 eV of the Fermi level it is lowest (0.17) at +0.20 eV."]}, "run_times": {"this_property": ["Our DFT code, r²SCAN single point with density of states (8 atoms, 432 k-points, 2,645-point k-mesh for the density of states): 47 s on 4 vCPUs (AMD EPYC)."]}}